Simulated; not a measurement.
{"material": "Ru on F-terminated diamond(111)", "family": "contacts to diamond", "design": {"semiconductor": "diamond", "face": "(111)", "contact": "Ru", "termination": "F"}, "name": "Ru on F-terminated diamond(111)", "semiconductor": "diamond", "semiconductor_face": "(111)", "contact": "Ru", "contact_structure": "hcp", "contact_space_group": "P6_3/mmc", "spin": "none, so any magnetic order is left out", "terminating_element": "F", "segregated_element": null, "method": "Periodic cells of alternating semiconductor and contact, each with two interfaces and its own orientation of the contact, which takes the strain. The learned potential PET-MAD chose each cell's endings and arrangement. Our DFT code then relaxed all but the semiconductor's middle in r²SCAN (PAW, 480 eV). A barrier joins r²SCAN's Fermi level to the bulk's HSE06 band edges through the electrostatic potential in that middle, with spin–orbit coupling in the valence edge. It and the interface energy are means of the cell's two interfaces. The interface energy is against the bulk semiconductor and the strained contact, whose strain energy is the learned potential's, at the chemical potentials given, which are in the middle of any range that is left free, and against the pure element for any added atoms. That with no reservoir has each cell at the potentials that favour it least, of those that the two crystals allow. A relaxation has settled once its forces are under 0.12 eV/Å and the next step promises under 0.03 eV, or once they are under 0.35 eV/Å and two steps have gained under 0.03 eV.", "check_against_measurements": {"summary": "This method failed its comparison with measurements on such contacts. Against published hole barriers of 38 contacts on bare or terminated diamond, it was 0.62 eV off (root mean square), and 0.31 eV too high on average. The difference between two contacts or terminations was 0.66 eV off, which ties with the 0.67 eV of predicting none. Compounds and interface energies are unchecked. That comparison came before terminated faces were made to keep their order, and a rerun of most of those cases was no better. The calculated gap is 5.30 eV, against a measured 5.47 (as quoted by Baumann and Nemanich, Journal of Applied Physics 83, 2072, 1998). So these values are this method's, and aren't known to be a real contact's.", "properties": {}}, "notes": ["with one cell, the barrier is that of the arrangement found, and another search could give a different one", "the interface energy includes the added atoms' binding, against their own gas or crystal, so it can be negative", "every interface is clean and at 0 K; the search lets the outer 3 to 4 Å of each crystal mix, which for a reactive metal can take up most or all of the contact, as that may be only 11 Å thick", "the search is short and can miss the lowest arrangement, and the barriers have no image lowering or band bending", "the k-mesh is shifted to leave out the zone's centre, so states at a band's very edge aren't sampled; a negative barrier means that the Fermi level lies in the band, and its size is rough", "VASP supplied the band edges' small steps from the k-mesh to the true extrema, and the spin–orbit shift", "each face has one terminating atom for each of its outer atoms, and the search favoured arrangements that keep that layer on it under the contact"], "electron_barrier_eV": 1.2, "hole_barrier_eV": 4.1, "hse06_band_gap_eV": 5.3, "interface_energy_J_per_m2": -2.58, "interface_energy_with_no_reservoir_J_per_m2": -2.58, "values_are": "means over the cells", "cells_without_a_result": 0, "barrier_standard_error_eV": 0.23, "barrier_standard_error_is": "from the 0.23 eV by which such a contact's cells usually scatter", "chemical_potentials_against_the_elements_eV": {"C": 0.0, "Ru": 0.0}, "cells": [{"contact_face": "(10-10)", "contact_strains_percent": [-0.9, -3.8], "area_angstrom2": 54.9, "formula": "C200F20Ru60", "electron_barrier_eV": 1.2, "hole_barrier_eV": 4.1, "interface_energy_J_per_m2": -2.58, "k_mesh": [4, 4, 1], "largest_force_eV_per_angstrom": 0.212, "relaxation_settled": true, "thickest_mixed_layer_angstrom": 0.0, "contact_atoms": 60, "contact_atoms_over_3.6_angstrom_from_the_semiconductors": 60, "structure_from_the_learned_potential": {"lattice_angstrom": [[-1.259, 6.541, 0.0], [-7.553, -4.361, 0.0], [-1.904, 0.16, 39.506]], "species": ["Ru", "Ru", "Ru", "Ru", "Ru", "Ru", "Ru", "Ru", "Ru", "Ru", "Ru", "Ru", "Ru", "Ru", "Ru", "Ru", "Ru", "Ru", "Ru", "Ru", "F", "F", "F", "F", "F", "F", "F", "F", "F", "F", "C", "C", "C", "C", "C", "C", "C", "C", "C", "C", "C", "C", "C", "C", "C", "C", "C", "C", "C", "C", "C", "C", "C", "C", "C", "C", "C", "C", "C", "C", "C", "C", "C", "C", "C", "C", "C", "C", "C", "C", "C", "C", "C", "C", "C", "C", "C", "C", "C", "C", "C", "C", "C", "C", "C", "C", "C", "C", "C", "C", "C", "C", "C", "C", "C", "C", "C", "C", "C", "C", "C", "C", "C", "C", "C", "C", "C", "C", "C", "C", "C", "C", "C", "C", "C", "C", "C", "C", "C", "C", "C", "C", "C", "C", "C", "C", "C", "C", "C", "C", "C", "C", "C", "C", "C", "C", "C", "C", "C", "C", "C", "C", "C", "C", "C", "C", "C", "C", "C", "C", "C", "C", "C", "C", "C", "C", "C", "C", "C", "C", "C", "C", "C", "C", "C", "C", "C", "C", "C", "C", "C", "C", "C", "C", "C", "C", "C", "C", "C", "C", "C", "C", "C", "C", "C", "C", "C", "C", "C", "C", "C", "C", "C", "C", "C", "C", "C", "C", "C", "C", "C", "C", "C", "C", "C", "C", "C", "C", "C", "C", "C", "C", "C", "C", "C", "C", "C", "C", "C", "C", "C", "C", "C", "C", "C", "C", "C", "C", "C", "C", "F", "F", "F", "F", "F", "F", "F", "F", "F", "F", "Ru", "Ru", "Ru", "Ru", "Ru", "Ru", "Ru", "Ru", "Ru", "Ru", "Ru", "Ru", "Ru", "Ru", "Ru", "Ru", "Ru", "Ru", "Ru", "Ru", "Ru", "Ru", "Ru", "Ru", "Ru", "Ru", "Ru", "Ru", "Ru", "Ru", "Ru", "Ru", "Ru", "Ru", "Ru", "Ru", "Ru", "Ru", "Ru", "Ru"], "cartesian_positions_angstrom": [[-2.131, -0.051, -17.628], [-1.375, 4.746, -17.628], [-4.144, 1.692, -17.627], [-6.914, -1.36, -17.627], [-6.16, 3.436, -17.627], [-3.769, 4.093, -16.818], [-1.753, 2.348, -16.818], [-4.522, -0.706, -16.815], [-7.294, -3.757, -16.816], [-6.536, 1.037, -16.814], [-5.148, 2.559, -15.274], [-2.381, 5.618, -15.275], [-5.906, -2.234, -15.275], [-3.133, 0.817, -15.274], [-7.917, -0.488, -15.274], [-2.759, 3.22, -14.546], [-3.518, -1.591, -14.541], [-0.749, 1.477, -14.544], [-5.526, 0.163, -14.538], [-7.546, 1.91, -14.541], [-3.771, -2.175, -11.904], [-3.774, 2.18, -11.898], [-5.032, 0.013, -11.904], [-1.256, 2.173, -11.896], [-2.514, 4.358, -11.891], [-2.518, 0.011, -11.892], [-7.555, 0.001, -11.886], [-6.292, 2.184, -11.898], [-6.287, -2.187, -11.889], [0.013, 0.0, -11.889], [-3.772, 2.178, -10.515], [-7.552, -0.004, -10.507], [-2.515, 4.352, -10.506], [-2.516, -0.004, -10.513], [-6.29, -2.183, -10.508], [-5.034, 0.001, -10.51], [-1.253, 2.174, -10.506], [-3.773, -2.18, -10.513], [-6.291, 2.179, -10.514], [-7.545, -4.366, -10.504], [-5.031, 2.905, -10.022], [-5.031, -1.454, -10.02], [-3.774, 0.724, -10.02], [-2.514, 2.899, -10.017], [-1.254, 0.721, -10.017], [-2.514, -1.459, -10.018], [-1.256, 5.082, -10.017], [-7.549, -1.458, -10.015], [-6.294, 0.726, -10.021], [-6.289, -3.637, -10.017], [-3.773, 0.723, -8.472], [-5.032, 2.908, -8.472], [-2.516, 2.902, -8.469], [-5.03, -1.455, -8.47], [-7.551, -1.457, -8.469], [-1.258, 5.083, -8.47], [-2.515, -1.458, -8.468], [-1.256, 0.721, -8.468], [-6.293, 0.725, -8.473], [-6.29, -3.636, -8.47], [-6.29, -0.729, -7.957], [-5.031, -2.908, -7.957], [-2.514, 1.45, -7.958], [-5.031, 1.453, -7.959], [-7.552, 1.452, -7.955], [-1.256, -0.73, -7.957], [-3.773, 3.631, -7.956], [-1.258, 3.63, -7.955], [-7.551, -2.911, -7.954], [-3.771, -0.729, -7.957], [-7.55, 1.452, -6.414], [-5.03, -2.908, -6.416], [-6.29, -0.727, -6.415], [-1.257, 3.629, -6.414], [-2.516, 1.452, -6.416], [-1.255, -0.73, -6.417], [-5.031, 1.451, -6.416], [-7.553, -2.909, -6.415], [-3.775, -0.73, -6.416], [-3.775, 3.631, -6.416], [-6.292, -2.184, -5.904], [-6.289, 2.178, -5.905], [-5.031, -0.002, -5.903], [-8.809, 2.179, -5.904], [-3.774, 2.178, -5.904], [-7.552, -0.002, -5.904], [-3.773, -2.182, -5.904], [-1.257, 2.177, -5.903], [-2.515, 4.358, -5.902], [-2.515, -0.003, -5.904], [-5.032, 0.0, -4.366], [-6.293, -2.182, -4.366], [-6.291, 2.179, -4.366], [-8.812, 2.18, -4.366], [-7.551, -0.003, -4.364], [-3.772, -2.182, -4.366], [-2.517, 4.361, -4.364], [-1.256, 2.178, -4.365], [-2.516, -0.002, -4.364], [-3.775, 2.178, -4.365], [-5.032, -1.456, -3.853], [-6.292, 0.724, -3.853], [-2.516, -1.455, -3.852], [-3.774, 0.724, -3.852], [-5.034, 2.907, -3.853], [-1.257, 0.726, -3.852], [-2.514, 2.907, -3.854], [-6.292, -3.637, -3.851], [-7.551, -1.456, -3.852], [-1.258, 5.086, -3.852], [-5.036, -1.454, -2.313], [-6.294, 0.727, -2.313], [-2.518, -1.454, -2.313], [-3.777, 0.727, -2.313], [-5.036, 2.907, -2.313], [-1.259, 0.727, -2.313], [-2.518, 2.907, -2.313], [-6.294, -3.634, -2.313], [-7.553, -1.454, -2.313], [-1.259, 5.088, -2.313], [-3.777, -0.727, -1.799], [-5.036, 1.454, -1.799], [-1.259, -0.727, -1.799], [-2.518, 1.454, -1.799], [-3.777, 3.634, -1.799], [-7.553, -2.907, -1.799], [-1.259, 3.634, -1.799], [-5.036, -2.907, -1.799], [-6.294, -0.727, -1.799], [-7.553, 1.454, -1.799], [-3.777, -0.727, -0.257], [-5.036, 1.454, -0.257], [-1.259, -0.727, -0.257], [-2.518, 1.454, -0.257], [-3.777, 3.634, -0.257], [-7.553, -2.907, -0.257], [-1.259, 3.634, -0.257], [-5.036, -2.907, -0.257], [-6.294, -0.727, -0.257], [-7.553, 1.454, -0.257], [-2.518, 0.0, 0.257], [-3.777, 2.18, 0.257], [-7.553, -4.361, 0.257], [-1.259, 2.18, 0.257], [-2.518, 4.361, 0.257], [-6.294, -2.18, 0.257], [-7.553, 0.0, 0.257], [-3.777, -2.18, 0.257], [-5.036, 0.0, 0.257], [-6.294, 2.18, 0.257], [-2.518, 0.0, 1.799], [-3.777, 2.18, 1.799], [-7.553, -4.361, 1.799], [-1.259, 2.18, 1.799], [-2.518, 4.361, 1.799], [-6.294, -2.18, 1.799], [-7.553, 0.0, 1.799], [-3.777, -2.18, 1.799], [-5.036, 0.0, 1.799], [-6.294, 2.18, 1.799], [-1.259, 0.727, 2.313], [-2.518, 2.907, 2.313], [-6.294, -3.634, 2.313], [-7.553, -1.454, 2.313], [-1.259, 5.088, 2.313], [-5.036, -1.454, 2.313], [-6.294, 0.727, 2.313], [-2.518, -1.454, 2.313], [-3.777, 0.727, 2.313], [-5.036, 2.907, 2.313], [-1.257, 0.721, 3.852], [-2.517, 2.905, 3.852], [-6.294, -3.64, 3.852], [-7.554, -1.458, 3.853], [-1.258, 5.082, 3.852], [-5.035, -1.458, 3.853], [-6.295, 0.721, 3.851], [-2.516, -1.458, 3.852], [-3.777, 0.721, 3.851], [-5.036, 2.902, 3.853], [-5.035, -2.913, 4.364], [-7.552, 1.449, 4.365], [-5.036, 1.449, 4.364], [-3.777, 3.629, 4.363], [-7.552, -2.913, 4.365], [-2.517, 1.449, 4.363], [-2.517, 5.81, 4.365], [-1.259, 3.63, 4.366], [-6.294, -0.732, 4.366], [-3.775, -0.732, 4.364], [-7.554, 1.447, 5.904], [-6.294, 3.628, 5.906], [-7.554, -2.914, 5.905], [-1.259, 3.627, 5.905], [-5.036, 1.449, 5.906], [-1.26, -0.733, 5.905], [-6.293, -0.732, 5.905], [-3.778, 3.628, 5.904], [-2.518, 1.447, 5.905], [-3.775, -0.733, 5.906], [-6.296, 2.174, 6.415], [-7.553, -0.006, 6.417], [-8.812, 2.173, 6.417], [-6.295, -2.186, 6.416], [-3.777, 2.173, 6.418], [-1.26, 2.174, 6.417], [-2.518, 4.354, 6.416], [-5.036, 4.355, 6.418], [-2.518, -0.006, 6.418], [-5.034, -0.004, 6.42], [-0.003, -0.007, 7.962], [-6.294, -2.186, 7.964], [-6.294, 2.177, 7.963], [-7.554, -0.005, 7.965], [-2.52, 4.352, 7.963], [-3.777, 2.174, 7.967], [-3.779, -2.188, 7.964], [-1.258, 2.174, 7.964], [-5.035, -0.002, 7.968], [-2.518, -0.01, 7.966], [-6.297, -3.64, 8.451], [-1.261, 5.081, 8.455], [-7.553, -1.458, 8.454], [-6.296, 0.726, 8.456], [-2.518, -1.464, 8.454], [-2.516, 2.899, 8.459], [-3.774, 0.718, 8.457], [-5.036, 2.901, 8.461], [-1.261, 0.719, 8.457], [-5.035, -1.457, 8.459], [-1.252, 5.085, 9.833], [-7.547, -1.454, 9.837], [-6.298, -3.644, 9.841], [-6.294, 0.722, 9.842], [-2.515, 2.893, 9.842], [-5.027, 2.895, 9.843], [-1.268, 0.728, 9.835], [-3.776, 5.075, 9.848], [-5.035, -1.452, 9.837], [-3.769, 0.724, 9.849], [-3.282, 4.902, 12.453], [-1.26, 3.154, 12.456], [-4.029, 0.114, 12.459], [-6.797, -2.954, 12.46], [-6.048, 1.843, 12.462], [-8.442, 1.195, 13.194], [-1.64, 0.76, 13.194], [-4.413, -2.291, 13.194], [-3.657, 2.509, 13.194], [-6.424, -0.551, 13.195], [-2.272, 4.032, 14.728], [-3.026, -0.766, 14.728], [-7.808, -2.076, 14.729], [-7.054, 2.721, 14.731], [-5.038, 0.976, 14.732], [-2.648, 1.634, 15.541], [-4.663, 3.378, 15.542], [-0.635, -0.112, 15.542], [-5.418, -1.42, 15.542], [-7.433, 0.323, 15.543], [-3.279, 4.904, 17.121], [-4.034, 0.108, 17.12], [-6.804, -2.946, 17.12], [-6.049, 1.852, 17.121], [-1.265, 3.16, 17.124], [-1.644, 0.762, 17.922], [-3.658, 2.507, 17.922], [-6.427, -0.546, 17.922], [-4.413, -2.29, 17.922], [-8.441, 1.199, 17.922], [-3.027, -0.765, 19.501], [-5.041, 0.979, 19.501], [-7.81, -2.073, 19.501], [-7.055, 2.723, 19.501], [-2.272, 4.032, 19.5], [-2.65, 1.635, 20.302], [-4.664, 3.379, 20.302], [-7.434, 0.327, 20.302], [-5.42, -1.418, 20.303], [-0.636, -0.11, 20.299]]}, "structure_relaxed_in_r2scan": {"lattice_angstrom": [[-1.259, 6.541, 0.0], [-7.553, -4.361, 0.0], [-1.898, 0.15, 40.954]], "species": ["Ru", "Ru", "Ru", "Ru", "Ru", "Ru", "Ru", "Ru", "Ru", "Ru", "Ru", "Ru", "Ru", "Ru", "Ru", "Ru", "Ru", "Ru", "Ru", "Ru", "F", "F", "F", "F", "F", "F", "F", "F", "F", "F", "C", "C", "C", "C", "C", "C", "C", "C", "C", "C", "C", "C", "C", "C", "C", "C", "C", "C", "C", "C", "C", "C", "C", "C", "C", "C", "C", "C", "C", "C", "C", "C", "C", "C", "C", "C", "C", "C", "C", "C", "C", "C", "C", "C", "C", "C", "C", "C", "C", "C", "C", "C", "C", "C", "C", "C", "C", "C", "C", "C", "C", "C", "C", "C", "C", "C", "C", "C", "C", "C", "C", "C", "C", "C", "C", "C", "C", "C", "C", "C", "C", "C", "C", "C", "C", "C", "C", "C", "C", "C", "C", "C", "C", "C", "C", "C", "C", "C", "C", "C", "C", "C", "C", "C", "C", "C", "C", "C", "C", "C", "C", "C", "C", "C", "C", "C", "C", "C", "C", "C", "C", "C", "C", "C", "C", "C", "C", "C", "C", "C", "C", "C", "C", "C", "C", "C", "C", "C", "C", "C", "C", "C", "C", "C", "C", "C", "C", "C", "C", "C", "C", "C", "C", "C", "C", "C", "C", "C", "C", "C", "C", "C", "C", "C", "C", "C", "C", "C", "C", "C", "C", "C", "C", "C", "C", "C", "C", "C", "C", "C", "C", "C", "C", "C", "C", "C", "C", "C", "C", "C", "C", "C", "C", "C", "C", "C", "C", "C", "C", "C", "F", "F", "F", "F", "F", "F", "F", "F", "F", "F", "Ru", "Ru", "Ru", "Ru", "Ru", "Ru", "Ru", "Ru", "Ru", "Ru", "Ru", "Ru", "Ru", "Ru", "Ru", "Ru", "Ru", "Ru", "Ru", "Ru", "Ru", "Ru", "Ru", "Ru", "Ru", "Ru", "Ru", "Ru", "Ru", "Ru", "Ru", "Ru", "Ru", "Ru", "Ru", "Ru", "Ru", "Ru", "Ru", "Ru"], "cartesian_positions_angstrom": [[-2.126, -0.036, -18.405], [-1.37, 4.761, -18.405], [-4.14, 1.709, -18.405], [-6.909, -1.344, -18.405], [-6.154, 3.453, -18.405], [-3.762, 4.107, -17.582], [-1.748, 2.362, -17.582], [-4.518, -0.69, -17.582], [-7.287, -3.743, -17.582], [-6.532, 1.054, -17.582], [-5.147, 2.581, -16.033], [-2.378, 5.633, -16.033], [-5.903, -2.217, -16.033], [-3.133, 0.837, -16.033], [-7.918, -0.472, -16.034], [-2.755, 3.235, -15.283], [-3.511, -1.561, -15.284], [-0.74, 1.491, -15.284], [-5.524, 0.182, -15.286], [-7.538, 1.926, -15.283], [-3.778, -2.182, -11.889], [-3.766, 2.178, -11.891], [-5.036, -0.005, -11.892], [-1.265, 2.181, -11.891], [-2.513, 4.358, -11.891], [-2.513, 0.002, -11.888], [-7.557, 0.01, -11.89], [-6.298, 2.176, -11.89], [-6.293, -2.179, -11.892], [0.007, 0.006, -11.89], [-3.775, 2.179, -10.529], [-7.554, 0.001, -10.528], [-2.517, 4.363, -10.528], [-2.515, 0.001, -10.527], [-6.296, -2.178, -10.53], [-5.035, -0.0, -10.527], [-1.258, 2.181, -10.528], [-3.774, -2.182, -10.525], [-6.292, 2.179, -10.528], [-7.55, -4.359, -10.528], [-5.033, 2.904, -10.023], [-5.034, -1.455, -10.028], [-3.775, 0.726, -10.024], [-2.517, 2.908, -10.029], [-1.256, 0.727, -10.027], [-2.516, -1.452, -10.024], [-1.258, 5.09, -10.026], [-7.554, -1.452, -10.024], [-6.295, 0.726, -10.028], [-6.291, -3.632, -10.027], [-3.774, 0.727, -8.477], [-5.035, 2.908, -8.476], [-2.519, 2.907, -8.481], [-5.035, -1.454, -8.481], [-7.552, -1.452, -8.477], [-1.258, 5.089, -8.479], [-2.516, -1.454, -8.477], [-1.257, 0.728, -8.48], [-6.293, 0.727, -8.481], [-6.294, -3.634, -8.479], [-6.293, -0.727, -7.963], [-5.036, -2.907, -7.962], [-2.515, 1.454, -7.963], [-5.034, 1.454, -7.965], [-7.552, 1.453, -7.965], [-1.257, -0.725, -7.966], [-3.776, 3.634, -7.962], [-1.26, 3.635, -7.968], [-7.552, -2.906, -7.966], [-3.776, -0.728, -7.964], [-7.552, 1.455, -6.425], [-5.036, -2.907, -6.422], [-6.293, -0.725, -6.423], [-1.258, 3.636, -6.426], [-2.517, 1.454, -6.422], [-1.258, -0.726, -6.426], [-5.035, 1.456, -6.424], [-7.553, -2.906, -6.425], [-3.777, -0.726, -6.424], [-3.776, 3.634, -6.421], [-6.295, -2.179, -5.91], [-6.294, 2.18, -5.907], [-5.035, 0.002, -5.91], [-8.811, 2.181, -5.911], [-3.776, 2.18, -5.909], [-7.553, 0.001, -5.91], [-3.777, -2.18, -5.91], [-1.258, 2.182, -5.91], [-2.517, 4.362, -5.91], [-2.516, -0.001, -5.909], [-5.035, 0.002, -4.369], [-6.294, -2.18, -4.369], [-6.296, 2.181, -4.366], [-8.811, 2.18, -4.369], [-7.553, 0.002, -4.368], [-3.778, -2.179, -4.368], [-2.515, 4.36, -4.368], [-1.258, 2.182, -4.368], [-2.517, -0.0, -4.366], [-3.777, 2.181, -4.367], [-5.036, -1.452, -3.855], [-6.294, 0.727, -3.854], [-2.516, -1.455, -3.856], [-3.776, 0.727, -3.855], [-5.036, 2.908, -3.855], [-1.257, 0.727, -3.855], [-2.518, 2.907, -3.855], [-6.295, -3.633, -3.855], [-7.552, -1.452, -3.855], [-1.258, 5.089, -3.854], [-5.036, -1.454, -2.313], [-6.294, 0.727, -2.313], [-2.518, -1.454, -2.313], [-3.777, 0.727, -2.313], [-5.036, 2.907, -2.313], [-1.259, 0.727, -2.313], [-2.518, 2.907, -2.313], [-6.294, -3.634, -2.313], [-7.553, -1.454, -2.313], [-1.259, 5.088, -2.313], [-3.777, -0.727, -1.799], [-5.036, 1.454, -1.799], [-1.259, -0.727, -1.799], [-2.518, 1.454, -1.799], [-3.777, 3.634, -1.799], [-7.553, -2.907, -1.799], [-1.259, 3.634, -1.799], [-5.036, -2.907, -1.799], [-6.294, -0.727, -1.799], [-7.553, 1.454, -1.799], [-3.777, -0.727, -0.257], [-5.036, 1.454, -0.257], [-1.259, -0.727, -0.257], [-2.518, 1.454, -0.257], [-3.777, 3.634, -0.257], [-7.553, -2.907, -0.257], [-1.259, 3.634, -0.257], [-5.036, -2.907, -0.257], [-6.294, -0.727, -0.257], [-7.553, 1.454, -0.257], [-2.518, 0.0, 0.257], [-3.777, 2.18, 0.257], [-7.553, -4.361, 0.257], [-1.259, 2.18, 0.257], [-2.518, 4.361, 0.257], [-6.294, -2.18, 0.257], [-7.553, 0.0, 0.257], [-3.777, -2.18, 0.257], [-5.036, 0.0, 0.257], [-6.294, 2.18, 0.257], [-2.518, 0.0, 1.799], [-3.777, 2.18, 1.799], [-7.553, -4.361, 1.799], [-1.259, 2.18, 1.799], [-2.518, 4.361, 1.799], [-6.294, -2.18, 1.799], [-7.553, 0.0, 1.799], [-3.777, -2.18, 1.799], [-5.036, 0.0, 1.799], [-6.294, 2.18, 1.799], [-1.259, 0.727, 2.313], [-2.518, 2.907, 2.313], [-6.294, -3.634, 2.313], [-7.553, -1.454, 2.313], [-1.259, 5.088, 2.313], [-5.036, -1.454, 2.313], [-6.294, 0.727, 2.313], [-2.518, -1.454, 2.313], [-3.777, 0.727, 2.313], [-5.036, 2.907, 2.313], [-1.261, 0.726, 3.855], [-2.517, 2.906, 3.855], [-6.295, -3.635, 3.855], [-7.551, -1.455, 3.854], [-1.26, 5.085, 3.856], [-5.035, -1.455, 3.855], [-6.296, 0.723, 3.855], [-2.518, -1.455, 3.855], [-3.777, 0.727, 3.854], [-5.035, 2.907, 3.856], [-5.036, -2.909, 4.368], [-7.554, 1.452, 4.37], [-5.038, 1.452, 4.366], [-3.776, 3.632, 4.37], [-7.554, -2.909, 4.366], [-2.519, 1.453, 4.369], [-2.519, 5.814, 4.367], [-1.256, 3.63, 4.369], [-6.293, -0.73, 4.371], [-3.776, -0.727, 4.369], [-7.552, 1.451, 5.911], [-6.295, 3.633, 5.909], [-7.553, -2.91, 5.907], [-1.26, 3.632, 5.91], [-5.035, 1.45, 5.908], [-1.259, -0.729, 5.908], [-6.295, -0.729, 5.912], [-3.777, 3.632, 5.912], [-2.516, 1.453, 5.909], [-3.776, -0.729, 5.91], [-6.292, 2.178, 6.423], [-7.554, -0.003, 6.425], [-8.811, 2.178, 6.423], [-6.295, -2.183, 6.424], [-3.776, 2.176, 6.423], [-1.257, 2.178, 6.424], [-2.518, 4.359, 6.428], [-5.036, 4.36, 6.426], [-2.518, -0.001, 6.424], [-5.035, -0.003, 6.424], [-0.002, 0.002, 7.97], [-6.292, -2.18, 7.972], [-6.292, 2.18, 7.971], [-7.553, -0.003, 7.972], [-2.514, 4.362, 7.975], [-3.777, 2.181, 7.971], [-3.777, -2.182, 7.974], [-1.256, 2.18, 7.972], [-5.036, 0.0, 7.972], [-2.519, -0.001, 7.971], [-6.294, -3.635, 8.467], [-1.255, 5.089, 8.473], [-7.551, -1.456, 8.474], [-6.296, 0.726, 8.472], [-2.517, -1.454, 8.472], [-2.516, 2.906, 8.469], [-3.776, 0.726, 8.471], [-5.035, 2.906, 8.474], [-1.262, 0.725, 8.472], [-5.035, -1.453, 8.472], [-1.249, 5.085, 9.837], [-7.552, -1.456, 9.84], [-6.295, -3.636, 9.834], [-6.299, 0.725, 9.838], [-2.512, 2.91, 9.835], [-5.036, 2.909, 9.837], [-1.261, 0.725, 9.834], [-3.782, 5.089, 9.841], [-5.027, -1.452, 9.834], [-3.776, 0.728, 9.838], [-3.268, 4.912, 13.091], [-1.255, 3.167, 13.091], [-4.025, 0.112, 13.091], [-6.794, -2.938, 13.09], [-6.037, 1.859, 13.089], [-8.428, 1.204, 13.837], [-1.632, 0.769, 13.837], [-4.401, -2.285, 13.837], [-3.646, 2.512, 13.837], [-6.415, -0.54, 13.837], [-2.261, 4.039, 15.384], [-3.016, -0.758, 15.385], [-7.8, -2.066, 15.384], [-7.045, 2.731, 15.385], [-5.03, 0.986, 15.385], [-2.639, 1.641, 16.208], [-4.653, 3.385, 16.207], [-0.624, -0.104, 16.207], [-5.408, -1.412, 16.207], [-7.422, 0.332, 16.207], [-3.268, 4.912, 17.779], [-4.024, 0.114, 17.779], [-6.793, -2.938, 17.778], [-6.038, 1.859, 17.779], [-1.254, 3.167, 17.779], [-1.631, 0.769, 18.595], [-3.646, 2.513, 18.595], [-6.415, -0.54, 18.595], [-4.401, -2.284, 18.595], [-8.43, 1.205, 18.595], [-3.016, -0.758, 20.161], [-5.03, 0.987, 20.161], [-7.8, -2.066, 20.161], [-7.045, 2.731, 20.162], [-2.261, 4.039, 20.162], [-2.638, 1.641, 20.98], [-4.653, 3.385, 20.98], [-7.422, 0.332, 20.98], [-5.408, -1.412, 20.979], [-0.624, -0.104, 20.98]]}}], "run_times": ["structure search with the learned potential PET-MAD, 5 runs (120 to 280 atoms): 852 to 1,920 s each on 16 vCPUs (AMD EPYC).", "r²SCAN relaxation in our DFT code (280 atoms): 1,383 s on 16 vCPUs (Intel Xeon).", "r²SCAN single point in our DFT code (280 atoms): 1,864 s on 16 vCPUs (Intel Xeon)."]}